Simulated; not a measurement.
{"formula": "KErO2", "space_group": "R-3m", "property": "point defect", "of": {"defect": "C on O's site"}, "method": {"name": "HSE06 supercell at one k-point, with the atoms held where r²SCAN left them after a search in PBEsol, and corrected for its size", "program": "VASP 6.6.1, with our DFT code for the band gap and the permittivities, and pydefect 0.10.1 for the correction"}, "notes": ["Charges from +4 to −2 were calculated, in a supercell of 64 atoms whose images lie 10.0 Å apart. There, at one mean-value k-point, away from Γ, VASP relaxed 27 defect structures with PBEsol, and then, with r²SCAN, the best at each charge that the defect held. A relaxation stops, often at its first step in the second functional, once it is predicted to gain under 4 meV more in the first or 8 meV in the second, and that gain is counted. One that runs out of steps may have up to 50 meV left. The size correction (after Kumagai and Oba) uses a static permittivity of 8.4 to 15.4 by axis.", "The remaining notes are on the crystal's structure and ground state.", "Er is calculated as trivalent, with its 4f electrons held in the core, so their moment and levels are left out. Its PAW file is pslibrary's, regenerated with an added f projector that was set by agreement with VASP.", "The gap in r²SCAN is usually too narrow, but the 4f levels that are left out, above all Pr's and Tb's, can really lie inside a wide gap, and make the real one narrower still."], "caution": "Some of these results are doubtful; see the notes after them.", "values": {"host_band_gap_eV": 5.64, "stable_charges": [4, 0, -1, -2], "further_charges_may_be_stable": true, "transition_levels": [{"charges": "+4/0", "above_valence_band_eV": 2.31, "below_conduction_band_eV": 3.33}, {"charges": "0/-1", "above_valence_band_eV": 3.56, "below_conduction_band_eV": 2.08}, {"charges": "-1/-2", "above_valence_band_eV": 4.34, "below_conduction_band_eV": 1.3}]}, "structure": {"cell": {"a": 3.409, "c": 18.545}, "sites": [["K", "3a", 0, 0, 0], ["Er", "3b", 0, 0, 0.5], ["O", "6c", 0, 0, 0.2282]], "relaxed_in": "r²SCAN", "starting_structure": "a calculated one from the Materials Project"}, "ground_state": {"method": "r²SCAN", "program": "our DFT code", "energy_above_hull_meV_per_atom": 0, "magnetic_order_without_4f_moments": "none"}, "notes_on_the_results": {"notes": ["VASP then ran HSE06 on eight of the defect's structures and on the perfect cell, with the atoms held. Those are the states that were stable in r²SCAN or might become so, and the hybrid hasn't tested any other charge. The valence-band top is the perfect cell's highest level, moved by r²SCAN's step from its k-point to the true top, and the gap of 5.6 eV is HSE06's by our DFT code. The 4f electrons of Er are held in the core, so any band edge, level or trapping that they would bring is left out.", "As the Fermi level rises through the gap, the defect's charge goes from +4 to 0, then −1, then −2. (+4/0) lies 2.31 eV above the valence-band top and 3.33 eV below the conduction-band bottom. It takes more than one electron at once (negative U), and there the charge +3 lies 0.86 eV higher, +2 lies 0.30 eV higher and +1 lies 0.38 eV higher. (0/−1) lies 3.56 eV above the valence-band top and 2.08 eV below the conduction-band bottom. (−1/−2) lies 4.34 eV above the valence-band top and 1.30 eV below the conduction-band bottom.", "Counting from the valence-band top, the study from r²SCAN's energies, in the same gap, has (+4/0) at 2.12 eV; (0/−1) at 3.52 eV; (−1/−2) at 4.32 eV.", "At a charge of −2, it has 3 Er at 2.23 Å and 3 K at 2.77 Å, where O had 3 Er at 2.27 Å and 3 K at 2.77 Å. At a charge of −1, with one unpaired electron and 77% of the atoms' spin on one C and one Er, it has 3 Er at 2.25 to 2.35 Å and 3 K at 2.73 to 2.76 Å, where O had 3 Er at 2.27 Å and 3 K at 2.77 Å. At a charge of 0, with two unpaired electrons and 56% of the atoms' spin on one C, it has 3 Er at 2.42 to 2.44 Å and 3 K at 2.72 to 2.76 Å, where O had 3 Er at 2.27 Å and 3 K at 2.77 Å. At a charge of +4, it has 3 O at 1.44 Å and 3 Er at 2.41 Å, where O had 3 Er at 2.27 Å and 3 K at 2.77 Å (of which 3 K are now 4.40 Å away), and lies 1.9 Å off the site.", "No charge more positive than +4 was calculated, though it may reach one, so a level may be missing. Each charge's spin was chosen at a k-point that splits degenerate levels, and in PBEsol unless another came close there, so a higher one may be the true one. Only the nearest neighbours are listed, so longer bonds may be left out.", "HSE06 often makes so wide a gap too narrow, by a few tenths of an eV or, in the widest, by over 2 eV, so levels may lie further from one edge or both than is given, and one just inside the true gap may be missed.", "The remaining notes are on the crystal's structure and ground state.", "Learned potentials relaxed some other structures of this formula and put them higher, and DFT didn't calculate them, so one may still be lower."], "on_the_method": {"known_error": "Only two deep acceptors' levels were checked, which were 0.06 and 0.13 eV deeper than measured."}}, "run_times": {"this_property": ["Our DFT code, r²SCAN single point (4 atoms, 196 k-points): 5 s on 4 vCPUs (AMD EPYC).", "Our DFT code, HSE06 single point with band energies (4 atoms, 100 k-points, bands at 1 k-point): 14 s on 16 vCPUs (AMD EPYC).", "Our DFT code, r²SCAN single point with band energies (4 atoms, 432 k-points, bands at 4 k-points): 6 s on 4 vCPUs (AMD EPYC).", "Our DFT code, r²SCAN DFPT Γ-point phonons, permittivity and Born charges with their ground state (4 atoms, 196 k-points, 256-point k-mesh for the field's response in a reduced basis, 480-point k-mesh for the sum of the electric susceptibility): 1.8 min on 4 vCPUs (AMD EPYC).", "pydefect, finite-size charge corrections, 40 runs: 2 to 4 s each on 4 vCPUs, summing to 89 s.", "Its runs, timed or not, include those on the perfect crystal, and the semilocal search for the defect's structures."]}}